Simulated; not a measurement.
{"formula": "C14H12ClIN2O3", "space_group": "P-1", "property": "band gap", "method": {"name": "HSE06, without phonons or spin–orbit coupling, but for the values that name the coupling", "program": "dft", "known_error": ""}, "notes": ["The change that spin–orbit coupling makes to the gap is from HSE06 made self-consistent with it.", "Coordinates of k are in the reciprocal axes of the conventional cell."], "structure": {"cell": {"a": 4.385, "b": 11.393, "c": 14.548, "alpha": 79.05, "beta": 91.75, "gamma": 88.45}, "sites": [["C", "2i", 0.0197, 0.3218, 0.4688], ["C", "2i", 0.0174, 0.1228, 0.5651], ["C", "2i", 0.0268, 0.5115, 0.1584], ["C", "2i", 0.099, 0.7256, 0.8219], ["C", "2i", 0.1137, 0.2019, 0.4875], ["C", "2i", 0.1057, 0.3231, 0.1113], ["C", "2i", 0.1643, 0.839, 0.0952], ["C", "2i", 0.1718, 0.4428, 0.1014], ["C", "2i", 0.1829, 0.8355, 0.3756], ["C", "2i", 0.1764, 0.6375, 0.4704], ["C", "2i", 0.2261, 0.6533, 0.7659], ["C", "2i", 0.2358, 0.7092, 0.0955], ["C", "2i", 0.2796, 0.7155, 0.3925], ["C", "2i", 0.4886, 0.6714, 0.3275], ["H", "2i", 0.0051, 0.128, 0.9613], ["H", "2i", 0.1018, 0.3286, 0.8098], ["H", "2i", 0.1002, 0.3818, 0.4081], ["H", "2i", 0.0704, 0.8526, 0.161], ["H", "2i", 0.0969, 0.0302, 0.5784], ["H", "2i", 0.216, 0.2704, 0.0664], ["H", "2i", 0.2646, 0.8962, 0.3154], ["H", "2i", 0.2531, 0.5447, 0.4843], ["H", "2i", 0.3289, 0.4831, 0.0501], ["H", "2i", 0.37, 0.8898, 0.0813], ["H", "2i", 0.384, 0.687, 0.7119], ["H", "2i", 0.3381, 0.4733, 0.7056], ["O", "2i", 0.389, 0.2622, 0.7364], ["O", "2i", 0.4325, 0.6753, 0.0478], ["O", "2i", 0.473, 0.4461, 0.6557], ["N", "2i", 0.0537, 0.6332, 0.1526], ["N", "2i", 0.163, 0.5379, 0.7756], ["I", "2i", 0.2286, 0.9034, 0.8067], ["Cl", "2i", 0.3517, 0.1494, 0.41]], "relaxed_in": "r²SCAN+rVV10", "starting_structure": "a measured one from the Crystallography Open Database"}, "values": {"band_gap_eV": 3.99, "gap_type": "indirect", "valence_top_at": "zone-boundary point k = (0.5, 0.5, 0)", "conduction_bottom_at": "zone-boundary point k = (0, 0.5, 0)", "least_direct_gap_eV": 4.07, "least_direct_gap_at": "zone-boundary point k = (0.5, 0.5, 0)", "band_gap_with_spin_orbit_eV": 3.98, "least_direct_gap_with_spin_orbit_eV": 4.05}, "ground_state": {"method": "r²SCAN+rVV10", "program": "dft", "energy_above_hull_meV_per_atom": 250, "band_gap_eV": 3.22, "band_gap_with_spin_orbit_eV": 3.21, "magnetic_order": "none"}, "notes_on_the_results": {"notes": ["The remaining notes are on the crystal's structure and ground state.", "Its volume ends 6% smaller than in the measured structure from which it began. The calculation leaves out thermal and zero-point expansion."]}, "run_times": {"this_property": ["HSE06 single point with band energies (66 atoms, 10 k-points, bands at 7 k-points): 38 s on 32 vCPUs (Intel Xeon).", "HSE06 single point with band energies (66 atoms, 6 k-points, bands at 2 k-points): 20 s on 16 vCPUs (AMD EPYC).", "HSE06+SOC single point with band energies (66 atoms, 6 k-points, bands at 2 k-points): 4.1 min on 32 vCPUs (Intel Xeon).", "Together these used 2.6 vCPU-hours."]}}